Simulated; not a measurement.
{"formula": "KCuZrS3", "space_group": "Cmcm", "property": "point defect", "of": {"defect": "S vacancy", "site": ["S", "8f", 0, 0.379, 0.5544]}, "method": {"name": "r²SCAN supercell at one k-point, searched from several starting structures in PBEsol, corrected for its size, and set against HSE06's band edges", "program": "VASP 6.6.1, with our DFT code for the band edges and the permittivity, and pydefect 0.10.1 for the correction", "known_error": "Seven anion vacancies' levels were 0.6 eV from measured ones on average; formation energies were 0.5 eV off for Schottky and Frenkel pairs, nearly all in halides, and a like calculation of neutral oxygen vacancies was 0.8 eV off."}, "notes": ["The remaining notes are on the crystal's structure and ground state.", "r²SCAN puts Cu's and Ag's filled d levels too high, so such a compound's gap is typically 0.6 to 1.1 eV too narrow, and can close."], "caution": "Some of these results are doubtful; see the notes after them.", "structure": {"cell": {"a": 3.753, "b": 14.108, "c": 9.807}, "sites": [["K", "4c", 0, 0.2557, 0.25], ["Cu", "4c", 0, 0.5342, 0.25], ["Zr", "4a", 0, 0, 0], ["S", "4c", 0, 0.9368, 0.25], ["S", "8f", 0, 0.379, 0.5544]], "relaxed_in": "r²SCAN", "starting_structure": "a calculated one from the Materials Project"}, "values": {"host_band_gap_eV": 1.49, "stable_charges": null, "transition_levels": [{"charges": "+2/+1", "above_valence_band_eV": null, "below_conduction_band_eV": null}, {"charges": "+1/0", "above_valence_band_eV": null, "below_conduction_band_eV": null}], "formation_energy_with_fermi_level_at_valence_band_top_eV": {"+2": -0.37, "+1": null, "0": 1.98}, "formation_energy_with_fermi_level_in_mid_gap_eV": null, "growth_for_these_energies": {"favours_the_defect": "most", "chemical_potentials_from_elements_at_0_K_eV": {"S": -1.75}, "in_equilibrium_with": ["elemental Cu", "solid KZr₂S₄ (structure by analogy)", "solid K₂ZrS₃ (structure by analogy)"]}, "opposite_growth": {"chemical_potentials_from_elements_at_0_K_eV": {"S": 0.0}, "in_equilibrium_with": ["elemental S"], "adds_to_formation_energy_eV": 1.75}, "unpaired_electrons": {"+2": 0, "+1": 1, "0": 0}}, "ground_state": {"method": "r²SCAN", "program": "our DFT code", "energy_above_hull_meV_per_atom": 0, "magnetic_order": "none"}, "notes_on_the_results": {"notes": ["Charges from +2 to 0 were calculated, in a supercell of 60 atoms whose images lie 9.8 Å apart. There, at one mean-value k-point, away from Γ, VASP relaxed seven defect structures with PBEsol, and then, with r²SCAN, the best at each charge that the defect held. A relaxation stops, often at its first step in the second functional, once it is predicted to gain under 4 meV more in the first or 8 meV in the second, and that gain is counted. One that runs out of steps may have up to 50 meV left. The size correction (after Kumagai and Oba) uses a static permittivity of 7 to 56 by axis. Of two sites it is on the one that is lowest at a charge of +2, by 0.37 eV in PBEsol. Its other charges were started only there, and on another site its levels may differ.", "Aligned by the mean electrostatic potential, HSE06's valence-band top lies 0.52 eV below r²SCAN's, and its conduction-band bottom 0.11 eV above r²SCAN's, whose gap is 0.86 eV with the supercell's settings. Unless it is said below, a deep level stays put while those edges move, so its depth changes by that edge's shift.", "The charges' crossing (+2/0) lies 1.18 eV above the valence-band top.", "At a charge of +2, its nearest Cu (at first 2.28 Å away) moves about 0.5 Å outwards, and its 2 nearest Zr (at first 2.59 Å away) move about 0.4 Å outwards. At a charge of 0, its nearest Cu (at first 2.28 Å away) moves about 0.25 Å inwards, and its 2 nearest Zr (at first 2.59 Å away) move about 0.05 Å outwards. At a charge of +1 the defect has the localised electron. 33% of its orbital is on one Zr, with 41% in all on two more Zr nearby. The first Zr's 6 bonds to S, of 2.57 to 2.62 Å, change by between −0.01 and +0.05 Å.", "The following capture's numbers are only for information, and aren't settled, since the energy of one of its two charges isn't. At a charge of +1 the defect can capture a hole from the valence-band top, which frees 1.02 eV. The atoms then move, by 1.7 amu^½ Å in mass-weighted distance, and give 0.28 eV to phonons, so the emission peaks at 0.74 eV. Of that relaxation, 0.17 eV is the correction for the cell's size, mostly for the ions' polarisation beyond it. The motion and its forces are only those within the cell. By the forces that set off that motion, the phonons' mean energy is 27 meV, and so the Huang–Rhys factor is 10. That makes the band 0.20 eV wide at half its height in the cold, and 0.29 eV at 300 K. The two states' parabolas cross 0.50 eV up, which is the classical barrier to capture without light. Any error in HSE06's gap passes into these energies.", "No run was made at a negative charge, since the search stops where PBEsol shows no level of the defect's own for more electrons, so such a state isn't ruled out.", "At a charge of +1 the electron is loosely trapped. In our tests such ones came out up to 1.1 eV deeper than in HSE06, so that charge's energy and levels aren't settled. That charge may be the lowest in mid-gap, so the energy there isn't settled.", "These numbers aren't settled, and are only for information. The charges that came out stable are +2, +1 and 0. With the Fermi level at the valence-band top, the formation energy came out at 0.64 eV at a charge of +1. A localised carrier's energy is from an orbital of the distorted cell without it, and moves with its band edge from r²SCAN to HSE06. Counted from the valence-band top, the runs put the level (+2/+1) at 1.02 eV and the level (+1/0) at 1.33 eV. In mid-gap the formation energy came out at 1.11 eV.", "With the Fermi level less than 0.19 eV above the valence-band top its energy is below zero, so it would form until it had pushed the Fermi level back."]}, "run_times": {"this_property": ["Our DFT code, r²SCAN single point (12 atoms, 48 k-points): 14 s on 4 vCPUs (Intel Xeon Platinum 8375C).", "Our DFT code, HSE06 single point with band energies (12 atoms, 81 k-points, bands at 2 k-points): 2.0 min on 16 vCPUs (Intel Xeon).", "Our DFT code, r²SCAN single point with band energies (12 atoms, 80 k-points, bands at 4 k-points): 18 s on 4 vCPUs (Intel Xeon).", "Our DFT code, r²SCAN DFPT Γ-point phonons, permittivity and Born charges with their ground state (12 atoms, 120 k-points, 675-point k-mesh for the density and further k-points of its own for the field's response): 2.8 min on 16 vCPUs (AMD EPYC).", "pydefect, finite-size charge corrections, 9 runs: 2 to 8 s each on 4 vCPUs, summing to 27 s.", "Its runs, timed or not, include those on the perfect crystal, and any on an element, but not those behind its hull of competing phases."]}}